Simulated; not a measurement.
{"formula": "LaCeGe4", "space_group": "I-4m2", "property": "magnetic ground state among collinear orders", "method": {"name": "r²SCAN", "program": "dft", "known_error": "On compounds of Ce, Yb and the actinides in our tests, it told rightly whether a magnet has a net moment or is an antiferromagnet in 29 of 41, and gave moments to 30 of 43 that have no magnetic order. Its competing phases and elements may have used any of our builds. Put on one zero, their energies agreed within 0.13 meV per atom in nine of ten, but about one magnetic run in fifty ended in another state."}, "notes": ["The moments are spins alone, and a site's is that within a sphere whose radius is about 0.4 of its atom's shortest bond.", "r²SCAN leaves the 4f electron of trivalent Ce at the Fermi level, which can make an insulator a metal. A partly filled 4f shell has several states in r²SCAN, and a calculation can end in one that is up to 0.1 eV per atom above the lowest.", "r²SCAN can give a metal moments that are too large, or that the real one lacks, and can choose the wrong order.", "The moment on Ce is the spin alone, without the orbital moment, which opposes the spin and is usually larger."], "caution": "Some of these results are doubtful; see the notes after them.", "structure": {"cell": {"a": 4.268, "c": 15.581}, "sites": [["La", "2a", 0, 0, 0], ["Ce", "2c", 0, 0.5, 0.25], ["Ge", "4e", 0, 0, 0.4165], ["Ge", "4f", 0, 0.5, 0.6696]], "relaxed_in": "r²SCAN", "starting_structure": "a calculated one from the Open Quantum Materials Database"}, "values": {"magnetic_order": "antiferromagnetic", "kind_of_order_is_decided_in_this_method": false, "net_moment_μB_per_formula_unit": 0.0, "site_moments_μB": {"Ce": [0.97, -0.97]}, "list_of_orders": [{"order": "the ground state's order (spins opposed in all of the Ce–Ce pairs at 4.27 Å and half at 8.35 Å)", "energy_meV_per_magnetic_atom": -110}, {"order": "spins opposed in none of the Ce–Ce pairs at 4.27 Å and all at 8.35 Å", "energy_meV_per_magnetic_atom": -86}, {"order": "spins opposed in half of the Ce–Ce pairs at 4.27 Å and half at 8.35 Å", "energy_meV_per_magnetic_atom": -2.1}, {"order": "parallel spins", "energy_meV_per_magnetic_atom": 0}]}, "ground_state": {"method": "r²SCAN", "program": "dft", "energy_above_hull_meV_per_atom": 26}, "notes_on_the_results": {"notes": ["By their coarse meshes of k-points, the list's energies can be several meV off.", "The magnetic order is undecided, since the lowest states are too close to rank with confidence. One of them has a net moment of 1.1 μB per formula unit, and the values are for another. Spins are opposed in all of the Ce–Ce pairs at 4.27 Å and in none at 6.04 Å. The spins form alternating (110) layers, 3.0 Å apart.", "This is the lowest state found from five collinear starts. The list's distances and energies, per Ce, are from rougher runs with fewer k-points, on the structure relaxed from parallel spins. With the two compared states relaxed and with the full k-points, this state lies 1.3 meV per Ce below parallel spins. The list leaves out the state without moments, which lies at +319.", "The list's differences are far larger than the final runs', so its states probably have other fillings of the orbitals, and those differences aren't couplings of the spins."]}}